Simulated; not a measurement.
{"material": "amorphous In₀.₆Nb₀.₄O₁.₉ on 4H-SiC", "family": "amorphous insulators on GaN and silicon carbide", "design": {"channel": "4H-SiC", "host": "In", "guest": "Nb", "share": 0.4, "nitrogen": 0}, "what": "one cell of amorphous In₀.₆Nb₀.₄O₁.₉", "formula": "In23Nb15O72", "method": "Quenched from the melt with the learned potential PET-MAD, which also gave the vibrations, and relaxed with its cell in r²SCAN (our DFT code). The gap with vibrations is from one snapshot, so its difference from the gap at rest is noisy. A gap is at Γ. It passes over one filled level for every 20 anions, and up to as many empty ones that are spread over fewer than ten atoms. The optical permittivity is from r²SCAN in VASP.", "check_against_measurements": {"summary": "Barriers for holes were compared with 18 photoemission values from three groups, mostly of simple oxides on GaN. A change of insulator within one group's values was 0.63 eV off, against 1.03 eV for predicting no change, but among the metal oxides alone it was hardly better than predicting no change. Barriers for electrons failed the same check (1.6 eV off, no better than no change), and oxynitrides, the interface's own dipole and the other properties are unchecked.", "properties": {"barrier for holes": {"bar": "missed, with an error in a change of 0.63 eV, where 0.5 was allowed and predicting no change gives 1.03", "least_change_taken_as_resolved": "0.65 eV"}}, "failed": {"barrier for electrons": "an error in a change of 1.63 eV, against a bar of 0.50 and 1.60 for predicting no change"}}, "known_limit": "Against 12 measured cases on GaN and SiC, ten of this method's conduction edges were within about 0.8 eV, as often high as low. MgO's was about 3 eV too low, and that of an oxide of Al and Ti 1.5 eV too high. So a change in the barrier for electrons between insulators was no better than predicting none.", "caveats": ["By our own rule, a cell is partly crystallised if its cations' strongest Bragg peak is over half a perfect crystal's. Glassy ones have 0.15 to 0.4 of it, and some lie between.", "The hybrid's gaps of these glasses can miss those of real films by about 2 eV either way. Silica's is 9.9 eV against a measured 8.9 (Afanas'ev and Stesmans, 2000), and MgO's barriers on GaN are 2.3 eV for holes and 0.1 for electrons, against a measured 1.2 and 2.8 (Supardan and colleagues, 2019)."], "quench_ps": 15.3, "partly_crystallised": false, "density_g_cm3": 5.549, "optical_permittivity_zz": 4.328, "gap_ev": {"r2scan": 2.909, "hse06": 3.915, "dielectric_dependent_pbe0": 4.482, "dielectric_dependent_pbe0_with_vibrations": 4.312}, "cations": {"In": {"anions_around": 5.565, "median_bond_angstrom": 2.145}, "Nb": {"anions_around": 5.733, "median_bond_angstrom": 1.983}}, "largest_force_left_ev_angstrom": 0.029, "structure_from_learned_potential": {"lattice_angstrom": [[11.566, 0.0, 0.0], [0.0, 11.566, 0.0], [0.0, 0.0, 11.566]], "sites_fractional": [["In", 0.1135, 0.0348, 0.6707], ["O", 0.0237, 0.5356, 0.0925], ["O", 0.6571, 0.5898, 0.1689], ["In", 0.5327, 0.8263, 0.3427], ["O", 0.2218, 0.9955, 0.5243], ["O", 0.2126, 0.3139, 0.1637], ["O", 0.6424, 0.4548, 0.4418], ["Nb", 0.9124, 0.2394, 0.6673], ["O", 0.7032, 0.8176, 0.2695], ["O", 0.4166, 0.6935, 0.8821], ["O", 0.072, 0.5442, 0.857], ["O", 0.3545, 0.8253, 0.6677], ["O", 0.2304, 0.0181, 0.8033], ["O", 0.5249, 0.0971, 0.997], ["Nb", 0.7474, 0.7165, 0.1326], ["In", 0.0726, 0.7074, 0.7453], ["O", 0.2053, 0.6577, 0.6246], ["O", 0.926, 0.2444, 0.1027], ["In", 0.5354, 0.8674, 0.6731], ["In", 0.5615, 0.4863, 0.2811], ["O", 0.5755, 0.005, 0.2544], ["In", 0.5601, 0.5972, 0.523], ["In", 0.9343, 0.1546, 0.9336], ["O", 0.8319, 0.4196, 0.2228], ["Nb", 0.6147, 0.6479, 0.8354], ["O", 0.4254, 0.3555, 0.3724], ["O", 0.9188, 0.7957, 0.7867], ["O", 0.521, 0.6689, 0.6843], ["O", 0.1784, 0.7363, 0.4202], ["Nb", 0.2441, 0.8301, 0.5425], ["Nb", 0.9584, 0.525, 0.2486], ["O", 0.9455, 0.3458, 0.534], ["O", 0.0748, 0.335, 0.7327], ["O", 0.1766, 0.4177, 0.4978], ["In", 0.4362, 0.345, 0.8081], ["In", 0.807, 0.4719, 0.5136], ["O", 0.0689, 0.7749, 0.0756], ["Nb", 0.599, 0.0693, 0.8584], ["O", 0.0387, 0.1619, 0.5588], ["O", 0.9812, 0.1125, 0.7608], ["O", 0.9621, 0.6481, 0.6143], ["Nb", 0.1558, 0.3868, 0.8547], ["In", 0.3489, 0.6157, 0.7251], ["O", 0.746, 0.3622, 0.6508], ["O", 0.9194, 0.9349, 0.2032], ["In", 0.5192, 0.1842, 0.3141], ["In", 0.8337, 0.8729, 0.923], ["Nb", 0.8282, 0.7452, 0.651], ["Nb", 0.7574, 0.2946, 0.142], ["O", 0.0984, 0.1501, 0.3239], ["In", 0.7122, 0.0058, 0.5178], ["O", 0.617, 0.3094, 0.2303], ["O", 0.7426, 0.1279, 0.1393], ["Nb", 0.1261, 0.6255, 0.9996], ["In", 0.1001, 0.5851, 0.4858], ["In", 0.4452, 0.661, 0.0638], ["O", 0.2596, 0.6679, 0.1185], ["In", 0.7194, 0.394, 0.8314], ["O", 0.1093, 0.8574, 0.6372], ["O", 0.1213, 0.0909, 0.1043], ["O", 0.2278, 0.4944, 0.997], ["O", 0.8612, 0.2813, 0.8253], ["O", 0.5892, 0.2364, 0.806], ["O", 0.6115, 0.698, 0.9889], ["O", 0.3028, 0.9633, 0.0173], ["O", 0.7345, 0.6317, 0.5717], ["O", 0.171, 0.9228, 0.2443], ["O", 0.1879, 0.7383, 0.879], ["O", 0.8327, 0.8748, 0.5683], ["O", 0.7535, 0.041, 0.8852], ["O", 0.4384, 0.8111, 0.1772], ["O", 0.7135, 0.3507, 0.0057], ["Nb", 0.0523, 0.9263, 0.1227], ["O", 0.2493, 0.2257, 0.4676], ["O", 0.2996, 0.2722, 0.8892], ["Nb", 0.348, 0.3657, 0.5098], ["O", 0.4412, 0.2943, 0.626], ["O", 0.5958, 0.8632, 0.5072], ["O", 0.593, 0.1452, 0.4663], ["O", 0.5493, 0.4823, 0.8327], ["O", 0.4992, 0.6485, 0.3661], ["O", 0.3909, 0.5162, 0.5563], ["O", 0.1287, 0.5478, 0.2925], ["O", 0.975, 0.9825, 0.9778], ["O", 0.6914, 0.7873, 0.763], ["O", 0.7267, 0.8877, 0.0706], ["O", 0.7992, 0.1472, 0.605], ["O", 0.4317, 0.507, 0.157], ["In", 0.4454, 0.9907, 0.1224], ["In", 0.3227, 0.8675, 0.863], ["O", 0.6033, 0.0428, 0.6799], ["O", 0.7532, 0.573, 0.8173], ["O", 0.9396, 0.5416, 0.4145], ["O", 0.3539, 0.871, 0.4016], ["In", 0.232, 0.1196, 0.9515], ["O", 0.2891, 0.4511, 0.7674], ["In", 0.619, 0.2302, 0.6166], ["In", 0.2507, 0.0498, 0.3572], ["Nb", 0.0785, 0.2349, 0.1768], ["In", 0.259, 0.4839, 0.183], ["O", 0.0232, 0.3419, 0.3049], ["O", 0.3716, 0.1118, 0.2437], ["O", 0.8439, 0.7097, 0.0058], ["O", 0.8784, 0.6609, 0.2269], ["In", 0.2688, 0.7736, 0.2636], ["O", 0.7914, 0.0334, 0.3617], ["O", 0.5004, 0.9307, 0.8421], ["Nb", 0.747, 0.982, 0.2202], ["Nb", 0.0863, 0.2766, 0.4494], ["O", 0.0949, 0.2599, 0.9545]]}, "structure_after_r2scan": {"lattice_angstrom": [[11.597, -0.145, 0.029], [-0.145, 11.377, -0.076], [0.029, -0.076, 11.765]], "sites_fractional": [["In", 0.1097, 0.035, 0.6733], ["O", 0.0266, 0.5341, 0.0941], ["O", 0.6657, 0.5728, 0.1643], ["In", 0.5263, 0.8299, 0.3416], ["O", 0.2179, 0.9958, 0.5271], ["O", 0.2051, 0.3117, 0.1595], ["O", 0.6455, 0.4611, 0.4372], ["Nb", 0.914, 0.2439, 0.6669], ["O", 0.694, 0.8113, 0.2626], ["O", 0.4197, 0.692, 0.8798], ["O", 0.0702, 0.5416, 0.8577], ["O", 0.3561, 0.825, 0.6659], ["O", 0.2271, 0.0192, 0.8029], ["O", 0.5313, 0.0953, 0.0002], ["Nb", 0.7471, 0.7087, 0.1316], ["In", 0.072, 0.7026, 0.7472], ["O", 0.2033, 0.6562, 0.6256], ["O", 0.929, 0.2442, 0.1018], ["In", 0.5383, 0.868, 0.6728], ["In", 0.558, 0.4875, 0.2806], ["O", 0.5749, 0.0039, 0.2528], ["In", 0.5621, 0.6036, 0.5205], ["In", 0.9302, 0.1567, 0.9297], ["O", 0.8369, 0.4182, 0.2255], ["Nb", 0.6113, 0.6511, 0.8383], ["O", 0.431, 0.3546, 0.3755], ["O", 0.9224, 0.7935, 0.7925], ["O", 0.5243, 0.6701, 0.6862], ["O", 0.1764, 0.7357, 0.4248], ["Nb", 0.2425, 0.831, 0.5455], ["Nb", 0.9617, 0.5299, 0.2489], ["O", 0.9491, 0.351, 0.5338], ["O", 0.0758, 0.3366, 0.7279], ["O", 0.181, 0.4193, 0.4966], ["In", 0.4366, 0.3432, 0.8035], ["In", 0.8075, 0.4748, 0.5136], ["O", 0.0682, 0.7758, 0.0668], ["Nb", 0.6017, 0.072, 0.8617], ["O", 0.0403, 0.1628, 0.5615], ["O", 0.975, 0.1122, 0.7575], ["O", 0.9573, 0.6403, 0.6207], ["Nb", 0.1584, 0.3851, 0.8504], ["In", 0.3493, 0.6175, 0.7208], ["O", 0.7486, 0.3649, 0.6509], ["O", 0.9184, 0.9345, 0.1996], ["In", 0.5239, 0.1824, 0.318], ["In", 0.8343, 0.8726, 0.9251], ["Nb", 0.8283, 0.7436, 0.66], ["Nb", 0.7571, 0.2975, 0.1412], ["O", 0.0954, 0.1465, 0.3299], ["In", 0.7171, 0.0023, 0.5175], ["O", 0.6153, 0.3099, 0.2257], ["O", 0.7446, 0.1291, 0.1472], ["Nb", 0.1248, 0.6252, 0.997], ["In", 0.0973, 0.5823, 0.49], ["In", 0.4378, 0.6644, 0.0603], ["O", 0.2537, 0.6683, 0.1146], ["In", 0.7217, 0.3975, 0.8316], ["O", 0.1085, 0.8547, 0.6405], ["O", 0.1226, 0.0917, 0.1083], ["O", 0.2264, 0.4918, 0.9915], ["O", 0.8619, 0.2853, 0.8211], ["O", 0.5894, 0.237, 0.8067], ["O", 0.6078, 0.6953, 0.994], ["O", 0.3033, 0.9674, 0.0143], ["O", 0.7333, 0.6343, 0.5755], ["O", 0.1676, 0.9193, 0.2427], ["O", 0.1918, 0.7367, 0.8757], ["O", 0.8331, 0.8754, 0.5801], ["O", 0.7562, 0.0454, 0.8893], ["O", 0.4304, 0.8123, 0.1786], ["O", 0.7226, 0.3477, 0.0028], ["Nb", 0.0514, 0.9274, 0.1212], ["O", 0.2499, 0.2246, 0.4676], ["O", 0.3004, 0.2716, 0.8869], ["Nb", 0.352, 0.3643, 0.5097], ["O", 0.445, 0.2941, 0.6237], ["O", 0.5937, 0.8595, 0.5059], ["O", 0.5985, 0.1428, 0.4662], ["O", 0.5521, 0.4816, 0.8345], ["O", 0.4975, 0.6485, 0.3657], ["O", 0.3932, 0.5197, 0.5559], ["O", 0.1314, 0.5532, 0.2907], ["O", 0.9778, 0.985, 0.9782], ["O", 0.693, 0.7932, 0.7703], ["O", 0.7295, 0.8865, 0.0714], ["O", 0.802, 0.1496, 0.5993], ["O", 0.428, 0.512, 0.1586], ["In", 0.441, 0.994, 0.1241], ["In", 0.3219, 0.8717, 0.8595], ["O", 0.6094, 0.0432, 0.6824], ["O", 0.7514, 0.5801, 0.8156], ["O", 0.9392, 0.5482, 0.4125], ["O", 0.3495, 0.8744, 0.4008], ["In", 0.2259, 0.1203, 0.9519], ["O", 0.2922, 0.4488, 0.7628], ["In", 0.6212, 0.2272, 0.6177], ["In", 0.2486, 0.048, 0.3596], ["Nb", 0.0719, 0.2319, 0.1863], ["In", 0.2544, 0.4837, 0.1757], ["O", 0.0246, 0.3425, 0.3106], ["O", 0.3722, 0.1124, 0.2487], ["O", 0.8416, 0.706, 0.0058], ["O", 0.8817, 0.6643, 0.2245], ["In", 0.2611, 0.769, 0.2662], ["O", 0.7921, 0.0208, 0.3614], ["O", 0.4986, 0.9339, 0.8395], ["Nb", 0.7464, 0.978, 0.2187], ["Nb", 0.0865, 0.2772, 0.4526], ["O", 0.0948, 0.2549, 0.9412]]}, "run_times": ["r²SCAN and HSE06 on the channel's crystal in our DFT code (8 atoms): 8 s on 16 vCPUs (Intel Xeon).", "melt, quench and vibrations of the glass with PET-MAD, 6 runs (110 atoms): 2,254 to 3,776 s each on 4 vCPUs (AMD EPYC).", "r²SCAN relaxation of the glass in our DFT code, 6 runs (110 atoms): 242 to 1,041 s each on 16 vCPUs (Intel Xeon).", "levels of the glass in our DFT code, once with HSE06 and twice with dielectric-dependent PBE0, 6 runs (110 atoms): 307 to 687 s each on 16 vCPUs (AMD EPYC, Intel Xeon).", "melt and quench of the insulator on the channel with PET-MAD, 10 runs (279 atoms): 1,033 to 1,771 s each on 16 vCPUs (AMD EPYC, Intel Xeon).", "r²SCAN relaxation of the stack in our DFT code, 10 runs (375 atoms): 242 to 481 s each on 16 vCPUs (Intel Xeon)."]}